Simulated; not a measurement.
{"formula": "VFe4Ir15", "space_group": "P4/mmm", "property": "orbital make-up of the electronic states", "method": {"name": "r²SCAN, with Löwdin's projections of the states", "program": "our DFT code", "known_error": "In our tests on 61 crystals, our DFT code and VASP agreed within 0.05 eV on a centre and 1 point on a share nine times in ten, but another choice of orbitals often changes a share by 10 to 60% of itself, and typically moves a centre by 0.1 eV, or by 0.3 for an early metal's d and 0.7 for a metal's p."}, "notes": ["Our DFT code projects the states on free atoms' orbitals, made orthogonal by Löwdin's method, and our own script averages over energy, so counts and shares are approximate.", "A shell's centre is the mean energy of the middle 80% of its filled states, over all its element's atoms, and its marks are the means around their 10% and 90% points. Its count includes its share of the bonds, so a formally empty shell has one too.", "Energies are from the Fermi level, and states are counted down to −12 eV, or −17 for V 3d. A shell may have gaps between its marks, so its centre is a mean and needn't be a level. Weight in a distant band can pull a mark far out, and the centre too.", "Densities of states are of both spins, and are converged to about 5%, except beside narrow peaks and in dips. Those at the Fermi level are averaged over about 0.1 eV, so beside a steep edge they take in its tail.", "The rest of the states lies in shells that aren't named, such as most elements' outer s, or in no orbital, as between the atoms. Most metals' empty p shells aren't projected on, so their neighbours' counts and shares take in part of that weight.", "These states are calculated without spin–orbit coupling, which would split Ir 5d.", "The remaining notes are on the crystal's structure and ground state.", "r²SCAN puts the magnetic metals Cr, Fe and Co too low in energy beside many of their compounds, so one that has been made can seem unstable, most of all where that element is among its competing phases.", "r²SCAN can give a metal moments that are too large, or that the real one lacks, and can choose the wrong order."], "values": {"filled_shells": {"V 3d": {"electrons_per_atom": 3.8, "centre_eV": -2.64, "lower_mark_eV": -6.0, "upper_mark_eV": -0.6}, "Fe 3d": {"electrons_per_atom": 6.5, "centre_eV": -3.59, "lower_mark_eV": -5.9, "upper_mark_eV": -1.0}, "Ir 5d": {"electrons_per_atom": 7.9, "centre_eV": -3.56, "lower_mark_eV": -6.4, "upper_mark_eV": -0.8}}, "states_at_the_fermi_level_per_eV_per_atom": 0.86, "mean_states_per_eV_per_atom_in_ranges_from_the_fermi_level": {"−1.5 to 0 eV": 1.09, "−0.3 to 0 eV": 0.94, "0 to 0.3 eV": 0.76, "0 to 1.5 eV": 0.92}, "shares_at_the_fermi_level_percent": {"Ir 5d": 71, "Fe 3d": 13, "V 3d": 5, "the rest": 11}, "states_at_the_fermi_level_per_eV_per_atom_of_its_element": {"V 3d": 0.8, "Fe 3d": 0.57, "Ir 5d": 0.82}}, "structure": {"cell": {"a": 3.803, "c": 19.075}, "sites": [["V", "1a", 0, 0, 0], ["Fe", "2g", 0, 0, 0.2015], ["Fe", "2g", 0, 0, 0.4001], ["Ir", "1c", 0.5, 0.5, 0], ["Ir", "2e", 0, 0.5, 0.5], ["Ir", "2h", 0.5, 0.5, 0.1995], ["Ir", "2h", 0.5, 0.5, 0.4002], ["Ir", "4i", 0, 0.5, 0.0985], ["Ir", "4i", 0, 0.5, 0.2998]], "relaxed_in": "r²SCAN", "starting_structure": "a calculated one from the Alexandria database"}, "ground_state": {"method": "r²SCAN", "program": "our DFT code", "energy_above_hull_meV_per_atom": 21, "magnetic_order": "antiferromagnetic"}, "notes_on_the_results": {"notes": ["Within 1.5 eV of the Fermi level the density of states, per eV and atom and averaged over about 0.1 eV, is highest (1.60) at the upper end of that range. Within 1.5 eV of the Fermi level it is lowest (0.57) at +0.60 eV."]}, "run_times": {"this_property": ["Our DFT code, r²SCAN single point with density of states (40 atoms, 135 k-points, 612-point k-mesh for the density of states, spin-polarised): 9.1 min on 16 vCPUs (Intel Xeon)."]}}